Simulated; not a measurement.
{"formula": "TaPtCu", "space_group": "Imm2", "property": "orbital make-up of the electronic states", "method": {"name": "r²SCAN, with Löwdin's projections of the states", "program": "our DFT code", "known_error": "In our tests on 61 crystals, our DFT code and VASP agreed within 0.05 eV on a centre and 1 point on a share nine times in ten, but another choice of orbitals often changes a share by 10 to 60% of itself, and typically moves a centre by 0.1 eV, or by 0.3 for an early metal's d and 0.7 for a metal's p."}, "notes": ["Our DFT code projects the states on free atoms' orbitals, made orthogonal by Löwdin's method, and our own script averages over energy, so counts and shares are approximate.", "A shell's centre is the mean energy of the middle 80% of its filled states, over all its element's atoms, and its marks are the means around their 10% and 90% points. Its count includes its share of the bonds, so a formally empty shell has one too.", "Energies are from the Fermi level, and states are counted down to −12 eV, or −17 for Ta 5d. A shell may have gaps between its marks, so its centre is a mean and needn't be a level. Weight in a distant band can pull a mark far out, and the centre too.", "Densities of states are of both spins, and are converged to about 5%, except beside narrow peaks and in dips. Those at the Fermi level are averaged over about 0.1 eV, so beside a steep edge they take in its tail.", "The rest of the states lies in shells that aren't named, such as most elements' outer s, or in no orbital, as between the atoms. Most metals' empty p shells aren't projected on, so their neighbours' counts and shares take in part of that weight.", "These states are calculated without spin–orbit coupling, which would split Pt 5d and Ta 5d."], "structure": {"cell": {"a": 2.797, "b": 3.888, "c": 8.156}, "sites": [["Ta", "2a", 0, 0, 0], ["Pt", "2a", 0, 0, 0.3295], ["Cu", "2a", 0, 0, 0.6664]], "relaxed_in": "r²SCAN", "starting_structure": "a calculated one from the Alexandria database"}, "values": {"filled_shells": {"Ta 5d": {"electrons_per_atom": 4.1, "centre_eV": -3.12, "lower_mark_eV": -6.2, "upper_mark_eV": -0.6}, "Pt 5d": {"electrons_per_atom": 8.9, "centre_eV": -4.45, "lower_mark_eV": -6.3, "upper_mark_eV": -2.2}, "Cu 3d": {"electrons_per_atom": 9.7, "centre_eV": -3.54, "lower_mark_eV": -5.1, "upper_mark_eV": -2.5}}, "states_at_the_fermi_level_per_eV_per_atom": 0.41, "mean_states_per_eV_per_atom_in_ranges_from_the_fermi_level": {"−1.5 to 0 eV": 0.47, "−0.3 to 0 eV": 0.39, "0 to 0.3 eV": 0.43, "0 to 1.5 eV": 0.54}, "shares_at_the_fermi_level_percent": {"Ta 5d": 58, "Pt 5d": 18, "Cu 3d": 7, "the rest": 17}, "states_at_the_fermi_level_per_eV_per_atom_of_its_element": {"Ta 5d": 0.71, "Pt 5d": 0.22, "Cu 3d": 0.08}}, "ground_state": {"method": "r²SCAN", "program": "our DFT code", "energy_above_hull_meV_per_atom": 29, "magnetic_order": "none"}, "notes_on_the_results": {"notes": ["Within 1.5 eV of the Fermi level the density of states, per eV and atom and averaged over about 0.1 eV, is highest (0.72) at the upper end of that range. Within 1.5 eV of the Fermi level it is lowest (0.39) at −0.20 eV."]}, "run_times": {"this_property": ["Our DFT code, r²SCAN single point with density of states (3 atoms, 13×13×13 k-mesh, 25×25×25 k-mesh for the density of states): 23 s on 16 vCPUs (AMD EPYC)."]}}